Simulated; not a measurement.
{"material": "P4/mbm Nb₃Si₂(100) on I4/mcm Fe₂B(101)", "family": "joints between two conductors", "design": {"substrate": "Fe2B", "film": "Nb3Si2", "fit": 1}, "method": "One abrupt interface between two stoichiometric slabs in vacuum, at 0 K, with the film strained to the substrate. Indices are on the axes of each space group's standard setting. Each crystal was relaxed beforehand in r²SCAN+rVV10 in VASP. The learned potential PET-MAD ranked its faces and endings, and with D3 chose the arrangement, and but for magnetic metals and some other magnets set the film's thinning and inner displacements and each slab's far face, which DFT holds as they are. r²SCAN+rVV10 in our DFT code (PAW, 480 eV, dipole correction) relaxed up to 6 Å on each side of the interface, and the same atoms of each slab alone, for up to three pairs of endings. The values are those of the pair with the highest work of separation less the cost of its two cuts, which is the potential's less what the bare slabs gain in DFT.", "check_against_measurements": {"summary": "The works were compared with published values for 30 pairs. The 6 pairs of solid elements, whose values rest on estimated surface energies, were 0.27 J/m² off (root mean square), but the 24 of a metal on a carbide, nitride or boride, mostly measured as liquid drops and then raised by 28% (the median by which the solid metals' calculated surface energies exceed their liquids' measured surface tensions), were 1.3 J/m² too high on average, and their differences hardly beat predicting none (1.15 against 1.26 J/m²). The work functions of 41 faces, nearly all of elements, were 0.31 eV off, and 0.11 eV too low on average. Works between other compounds, and the distance, are unchecked. About a fifth of the library was added after this comparison: most of its magnets, ordered alloys and semimetals, every crystal of over 24 atoms, and those with Pr, Nd or a noble gas.", "properties": {"work of separation": {"bar": "missed, with an error in a change of 1.18 J/m², against a bar of 0.45 and 1.44 for predicting no change", "least_change_taken_as_resolved": "1.45 J/m²"}, "contact potential": {"bar": "missed, with an error in a change of 0.41 eV, against a bar of 0.30 and 0.82 for predicting no change", "least_change_taken_as_resolved": "0.45 eV"}}}, "warnings": ["Nothing tests how far the two crystals would react in time, or whether this interface could be grown. Other faces, endings or oxygen contents can give very different values."], "caution": "Some of these results are doubtful; see the notes after them.", "substrate": {"formula": "Fe2B", "space_group": "I4/mcm", "lattice_lengths_A": [5.081, 5.081, 4.226], "face": "(101)", "cells_in_the_ending": 1, "outer_planes_before_relaxing": "FeB, Fe at 0.5 Å, FeB at 1.8 Å, Fe at 2.2 Å", "on_the_relaxed_bare_face": "each element's outermost atom lies at a depth of 0.0 Å for Fe and 0.4 Å for B", "bare_work_function_eV": 4.23}, "film": {"formula": "Nb3Si2", "space_group": "P4/mbm", "lattice_lengths_A": [6.72, 6.72, 3.497], "face": "(100)", "cells_in_the_ending": 1, "outer_planes_before_relaxing": "Nb, NbSi at 1.0 Å, NbSi at 2.4 Å", "on_the_relaxed_bare_face": "each element's outermost atom lies at a depth of 0.0 Å for Nb and 0.1 Å for Si", "note": "The lattice lengths are the unstrained crystal's, and the bare levels the strained film's.", "bare_work_function_eV": 3.52}, "fit": "3 cells of Nb₃Si₂(100) on 4 of Fe₂B(101), with [010] along [10-1], in 67.2 Å² and 144 atoms; the film is strained by −1.7% and −3.1% in the plane and +2.0% along its normal", "values": {"work_of_separation_J_per_m2": 3.94, "shortest_distance_across_A": 2.04, "contact_potential_eV": -0.71}, "standard_errors": {"work_of_separation_J_per_m2": 0.02, "contact_potential_eV": 0.41, "shortest_distance_across_A": 0.02}, "definitions": {"work_of_separation_J_per_m2": "The energy to part the interface into two relaxed slabs, with the film still strained.", "shortest_distance_across_A": "The shortest distance between an atom of the substrate and one of the film.", "contact_potential_eV": "The film's work function less the substrate's, on the bare faces that join.", "standard_errors": "Rough allowances for tied endings, a field in a slab, charge in r²SCAN's bands or a semimetal's gap on the k-mesh. They aren't statistical, and leave out the method's own error."}, "search": ["the learned potential PET-MAD, with D3's dispersion, relaxed 96 placings of 3 pairs of endings, and has a work of separation of 4.97 J/m² for this one", "Fe₂B ends, before relaxing and in one cell of its face, in FeB, Fe at 0.5 Å, FeB at 1.8 Å, Fe at 2.2 Å", "Nb₃Si₂ ends, before relaxing and in one cell of its face, in Nb, NbSi at 1.0 Å, NbSi at 2.4 Å", "the potential has no spin, and was given Cr in place of Fe", "in the search, ferromagnetic Fe₂B kept its bulk's structure throughout"], "other_endings": ["in the same DFT with Nb₃Si₂ ending in NbSi, Nb at 1.2 Å, NbSi at 2.2 Å, which ranks 0.07 J/m² behind: contact potential +0.11 eV and work of separation 3.99 J/m², with a bare work function of 4.34 eV for Nb₃Si₂ and Si–B nearest across (its joined cell's furthest atom, of Si, moved 2.34 Å; less sure, for a rearranged joined cell)", "in the same DFT with Nb₃Si₂ ending in NbSi, NbSi at 1.5 Å, Nb at 2.5 Å, which ranks 0.60 J/m² behind: contact potential +0.13 eV and work of separation 3.37 J/m², with a bare work function of 4.36 eV for Nb₃Si₂ and Si–B nearest across (its joined cell's furthest atom, of Si, moved 1.60 Å; less sure, for a rearranged joined cell and the start of a reaction or of mixing)", "another pair of endings ties with the first, in this ranking or in the potential's alone, so its values could have come first"], "bonding": "shortest distance across 2.04 Å (Si–B, the film's atom first); contacts within 1.17 times their covalent radii and 0.7 Å of both atoms' shortest: Si–B 1.5 per nm² at 2.04 Å, Nb–B 6.0 per nm² at 2.24–2.89 Å, Si–Fe 11.9 per nm² at 2.28–2.65 Å, Nb–Fe 19.4 per nm² at 2.44–2.93 Å", "structure": {"cell_A": [[5.239, 4.028, 0.0], [-6.194, 8.056, 0.0], [0.0, 0.0, 38.4]], "symbols": "Fe B Fe Fe B Fe Fe B Fe Fe B Fe Fe B Fe Fe B Fe Fe B Fe Fe B Fe Fe B Fe Fe B Fe Fe B Fe Fe B Fe Fe B Fe Fe B Fe Fe B Fe Fe B Fe Fe B Fe Fe B Fe Fe B Fe Fe B Fe Fe B Fe Fe B Fe Fe B Fe Fe B Fe Fe B Fe Fe B Fe Fe B Fe Fe B Fe Si Nb Nb Si Nb Si Nb Nb Si Nb Si Nb Nb Si Nb Si Nb Nb Si Nb Si Nb Nb Si Nb Si Nb Nb Si Nb Si Nb Nb Si Nb Si Nb Nb Si Nb Si Nb Nb Si Nb Si Nb Nb Si Nb Si Nb Nb Si Nb Si Nb Nb Si Nb", "substrate_atoms": 84, "positions_from_the_learned_potential_A": [[-1.35, 7.5, 6.97], [-1.37, 5.35, 7.24], [0.71, 5.88, 7.51], [0.71, 8.03, 8.59], [-2.44, 4.53, 8.86], [-1.4, 6.41, 9.13], [0.67, 5.86, 10.22], [1.72, 7.73, 10.49], [-1.43, 4.24, 10.76], [-1.43, 6.38, 11.84], [0.65, 6.91, 12.11], [0.63, 4.76, 12.38], [-1.47, 4.21, 13.47], [-0.42, 6.09, 13.74], [1.66, 6.62, 14.01], [0.59, 4.73, 15.09], [-1.49, 5.26, 15.36], [-0.44, 7.14, 15.63], [1.63, 6.59, 16.72], [-2.56, 4.44, 16.99], [-0.48, 4.97, 17.26], [-5.52, 7.5, 6.97], [-0.3, 9.38, 7.24], [-3.46, 5.88, 7.51], [-3.46, 8.03, 8.59], [-1.37, 8.56, 8.86], [-0.32, 10.43, 9.13], [-3.49, 5.86, 10.22], [-2.44, 7.73, 10.49], [-0.36, 8.27, 10.76], [-0.36, 10.41, 11.84], [-3.52, 6.91, 12.11], [-3.54, 4.76, 12.38], [-0.4, 8.24, 13.47], [-4.59, 6.09, 13.74], [-2.5, 6.62, 14.01], [-3.57, 4.73, 15.09], [-0.42, 9.29, 15.36], [-4.61, 7.14, 15.63], [-2.54, 6.59, 16.72], [-1.49, 8.47, 16.99], [0.59, 9.0, 17.26], [1.74, 3.48, 6.97], [1.72, 1.32, 7.24], [-2.39, 9.91, 7.51], [3.81, 4.0, 8.59], [0.65, 0.5, 8.86], [1.7, 2.38, 9.13], [-2.42, 9.88, 10.22], [4.82, 3.71, 10.49], [-4.53, 8.27, 10.76], [1.66, 2.35, 11.84], [3.75, 2.88, 12.11], [-2.47, 8.79, 12.38], [-4.57, 8.24, 13.47], [2.68, 2.06, 13.74], [-1.43, 10.65, 14.01], [-2.5, 8.76, 15.09], [1.61, 1.24, 15.36], [2.66, 3.11, 15.63], [-1.47, 10.62, 16.72], [0.54, 0.41, 16.99], [-3.57, 9.0, 17.26], [-2.42, 3.48, 6.97], [2.79, 5.35, 7.24], [-0.36, 1.86, 7.51], [-0.36, 4.0, 8.59], [1.72, 4.53, 8.86], [2.77, 6.41, 9.13], [-0.4, 1.83, 10.22], [0.65, 3.71, 10.49], [2.74, 4.24, 10.76], [2.74, 6.38, 11.84], [-0.42, 2.88, 12.11], [-0.44, 0.73, 12.38], [2.7, 4.21, 13.47], [-1.49, 2.06, 13.74], [0.59, 2.59, 14.01], [-0.48, 0.7, 15.09], [2.68, 5.26, 15.36], [-1.51, 3.11, 15.63], [0.56, 2.56, 16.72], [1.61, 4.44, 16.99], [3.69, 4.97, 17.26], [-4.61, 7.5, 31.43], [4.34, 3.7, 30.86], [1.55, 1.55, 29.92], [-2.05, 9.47, 29.79], [-5.3, 6.97, 28.81], [-3.32, 8.49, 27.97], [3.39, 2.97, 27.64], [0.79, 0.97, 26.56], [-0.72, 10.5, 26.29], [-2.67, 8.99, 25.42], [-4.63, 7.47, 24.55], [4.19, 3.58, 24.26], [1.57, 1.58, 23.16], [-2.03, 9.48, 22.93], [-5.27, 7.0, 21.99], [-3.32, 8.61, 21.04], [3.5, 3.08, 21.08], [0.62, 0.85, 19.49], [-4.62, 7.09, 17.97], [-1.31, 9.72, 19.01], [-0.48, 2.13, 31.43], [2.28, 6.39, 30.86], [-0.51, 4.24, 29.92], [2.08, 4.1, 29.79], [-1.17, 1.6, 28.81], [0.81, 3.12, 27.97], [1.32, 5.65, 27.64], [-1.28, 3.65, 26.56], [3.41, 5.13, 26.29], [1.45, 3.62, 25.42], [-0.5, 2.1, 24.55], [2.13, 6.27, 24.26], [-0.5, 4.23, 23.16], [2.08, 4.14, 22.87], [-1.15, 1.65, 21.98], [0.8, 3.08, 21.01], [1.33, 5.7, 20.87], [-1.22, 3.64, 19.26], [3.37, 5.19, 19.51], [2.09, 3.11, 18.66], [-2.55, 4.81, 31.43], [0.21, 9.07, 30.86], [-2.58, 6.93, 29.92], [0.02, 6.78, 29.79], [-3.23, 4.28, 28.81], [-1.25, 5.81, 27.97], [-0.74, 8.34, 27.64], [-3.34, 6.34, 26.56], [1.35, 7.81, 26.29], [-0.61, 6.3, 25.42], [-2.56, 4.79, 24.55], [0.06, 8.95, 24.26], [-2.55, 6.93, 23.16], [0.06, 6.75, 22.9], [-3.2, 4.26, 21.97], [-1.23, 5.72, 21.06], [-0.69, 8.33, 21.11], [-3.4, 6.32, 19.92], [1.39, 7.88, 19.29], [-0.82, 6.84, 18.59]], "relaxed_positions_A": [[-1.35, 7.5, 6.97], [-1.37, 5.35, 7.24], [0.71, 5.88, 7.51], [0.71, 8.03, 8.59], [-2.44, 4.53, 8.86], [-1.4, 6.41, 9.13], [0.67, 5.86, 10.22], [1.72, 7.73, 10.49], [-1.43, 4.24, 10.76], [-1.43, 6.38, 11.84], [0.65, 6.91, 12.11], [0.64, 4.75, 12.37], [-1.47, 4.24, 13.49], [-0.37, 6.14, 13.66], [1.69, 6.63, 14.03], [0.53, 4.75, 15.02], [-1.56, 5.21, 15.46], [-0.43, 7.06, 15.68], [1.64, 6.58, 17.02], [-2.48, 4.47, 17.02], [-0.39, 4.79, 17.22], [-5.52, 7.5, 6.97], [-0.3, 9.38, 7.24], [-3.46, 5.88, 7.51], [-3.46, 8.03, 8.59], [-1.37, 8.56, 8.86], [-0.32, 10.43, 9.13], [-3.49, 5.86, 10.22], [-2.44, 7.73, 10.49], [-0.36, 8.27, 10.76], [-0.36, 10.41, 11.84], [-3.52, 6.91, 12.11], [-3.53, 4.74, 12.38], [-0.39, 8.26, 13.51], [-4.53, 6.11, 13.66], [-2.47, 6.6, 14.03], [-3.61, 4.72, 15.11], [-0.48, 9.22, 15.48], [-4.62, 7.1, 15.55], [-2.59, 6.57, 16.79], [-1.44, 8.48, 16.94], [0.64, 8.93, 17.3], [1.74, 3.48, 6.97], [1.72, 1.32, 7.24], [-2.39, 9.91, 7.51], [3.81, 4.0, 8.59], [0.65, 0.5, 8.86], [1.7, 2.38, 9.13], [-2.42, 9.88, 10.22], [4.82, 3.71, 10.49], [-4.53, 8.27, 10.76], [1.66, 2.35, 11.84], [3.75, 2.88, 12.11], [-2.45, 8.77, 12.38], [-4.56, 8.26, 13.45], [2.72, 2.08, 13.68], [-1.4, 10.61, 14.01], [-2.55, 8.75, 15.09], [1.55, 1.19, 15.42], [2.64, 3.06, 15.61], [-1.51, 10.67, 16.69], [0.55, 0.5, 16.84], [-3.53, 9.01, 17.3], [-2.42, 3.48, 6.97], [2.79, 5.35, 7.24], [-0.36, 1.86, 7.51], [-0.36, 4.0, 8.59], [1.72, 4.53, 8.86], [2.77, 6.41, 9.13], [-0.4, 1.83, 10.22], [0.65, 3.71, 10.49], [2.74, 4.24, 10.76], [2.74, 6.38, 11.84], [-0.42, 2.88, 12.11], [-0.44, 0.72, 12.37], [2.7, 4.23, 13.47], [-1.46, 2.09, 13.69], [0.61, 2.58, 14.02], [-0.53, 0.7, 15.02], [2.61, 5.24, 15.39], [-1.58, 3.07, 15.66], [0.51, 2.54, 16.76], [1.64, 4.5, 16.72], [3.75, 4.99, 17.21], [-4.59, 7.51, 31.45], [4.37, 3.71, 30.88], [1.58, 1.57, 29.94], [-2.02, 9.48, 29.81], [-5.27, 6.98, 28.84], [-3.29, 8.5, 27.99], [3.41, 2.98, 27.66], [0.81, 0.98, 26.58], [-0.69, 10.51, 26.31], [-2.65, 9.0, 25.44], [-4.6, 7.48, 24.57], [4.22, 3.59, 24.29], [1.59, 1.58, 23.15], [-2.01, 9.49, 22.94], [-5.27, 6.99, 21.99], [-3.26, 8.58, 21.07], [3.5, 3.08, 21.07], [0.84, 0.93, 19.58], [-4.71, 7.1, 17.92], [-1.44, 9.71, 19.01], [-0.46, 2.14, 31.45], [2.3, 6.4, 30.88], [-0.49, 4.25, 29.94], [2.11, 4.11, 29.81], [-1.14, 1.61, 28.84], [0.84, 3.13, 27.99], [1.35, 5.66, 27.66], [-1.25, 3.66, 26.58], [3.44, 5.14, 26.31], [1.48, 3.63, 25.44], [-0.47, 2.11, 24.57], [2.15, 6.28, 24.29], [-0.48, 4.24, 23.12], [2.11, 4.15, 22.89], [-1.11, 1.65, 21.99], [0.85, 3.13, 21.0], [1.41, 5.73, 20.88], [-1.18, 3.71, 19.49], [3.5, 5.2, 19.49], [2.03, 3.35, 18.6], [-2.52, 4.83, 31.45], [0.24, 9.09, 30.88], [-2.55, 6.94, 29.94], [0.04, 6.8, 29.81], [-3.21, 4.3, 28.84], [-1.23, 5.82, 27.99], [-0.72, 8.35, 27.66], [-3.31, 6.35, 26.58], [1.37, 7.83, 26.31], [-0.58, 6.31, 25.44], [-2.54, 4.8, 24.57], [0.09, 8.96, 24.29], [-2.54, 6.94, 23.16], [0.08, 6.77, 22.91], [-3.16, 4.28, 21.98], [-1.19, 5.79, 21.04], [-0.63, 8.36, 21.1], [-3.38, 6.36, 19.88], [1.41, 7.89, 19.32], [-0.79, 6.79, 18.56]], "largest_force_eV_per_A": 0.057}, "notes_on_the_results": {"warnings": ["The joined cell has rearranged, moving an atom of Si in Nb₃Si₂ by 2.1 Å, and another search could end elsewhere.", "The crystals have begun to react or mix, and the values include that. These atoms have lost at least half of their shortest bonds to their own crystal, and are bonded to the other: 1 Si of Nb₃Si₂ (from Nb to B).", "Alone, the slab of Nb₃Si₂ has rearranged, moving an atom of Si by 2.8 Å. Its bare levels are that slab's, and the work is measured against it."]}, "run_times": ["structure search with the learned potential PET-MAD and D3 (144 atoms): 621 s on 16 vCPUs (AMD EPYC).", "r²SCAN+rVV10 relaxation of a slab in our DFT code, 8 runs (60 to 144 atoms): 65 to 3,636 s each on 16 vCPUs (AMD EPYC, Intel Xeon).", "r²SCAN+rVV10 single point of a slab in our DFT code, 3 runs (144 atoms): 695 to 2,639 s each on 60 vCPUs (Intel Xeon).", "r²SCAN+rVV10 single point of a slab in our DFT code, 4 runs (60 to 84 atoms): 40 to 279 s each on 16 vCPUs (AMD EPYC, Intel Xeon)."]}